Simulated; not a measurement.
{"series": "The resistance of grain boundaries in Pd (fcc): the misorientation of the (114) twin, on other planes through [1-10]", "what_changes": "the plane's inclination to (114). A member keeps its usual name, which may be another description of the same boundary.", "about": "These values are gathered from the members' own records, and the series may have further members that aren't given here. A pair of members is compared in the methods that have both. The methods disagree on it if two put it in opposite orders, each by more than any stated margin, and it's otherwise too close to tell if one is within that margin. Signs are counted likewise. A percentage is null where the mean size is within the margin. Agreement between methods doesn't show that they're right.", "quantities": [{"quantity": "the specific resistance at 300 K, in fΩ m²", "methods_and_checks": ["The resistance leaves out the perfect crystals' ballistic one. This method missed its lab check. As a share of what measured polycrystals show for each boundary crossed, which is itself uncertain by up to twofold, the median resistance of clean coincidence boundaries was about 90% in Al, 20% in Cu and 20% in Ni. Against less certain measurements it was about 50% in Au and 80% in Mo. Aluminium's coherent twin resisted 9 times as much as in its one measurement, in each of two programs. Earlier studies by this method missed too, as real boundaries in bulk metals resisted more than the calculated ones."], "members": [{"member": "Σ9 (114)[1-10] symmetric tilt boundary, at 0.0°"}, {"member": "Σ9 (111)/(-1-15)[1-10] asymmetric tilt boundary, at 35.3°"}, {"member": "Σ9 (771)/(-5-57)[1-10] asymmetric tilt boundary, at 64.8°"}, {"member": "Σ9 (221)[1-10] symmetric tilt boundary, at 90.0°"}]}]}